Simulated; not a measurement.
{"formula": "Ir6Sn5B2", "space_group": "P-62m", "property": "orbital make-up of the electronic states", "method": {"name": "r²SCAN, with Löwdin's projections of the states", "program": "our DFT code", "known_error": "In our tests on 61 crystals, our DFT code and VASP agreed within 0.05 eV on a centre and 1 point on a share nine times in ten, but another choice of orbitals often changes a share by 10 to 60% of itself, and typically moves a centre by 0.1 eV, or by 0.3 for an early metal's d and 0.7 for a metal's p."}, "notes": ["Our DFT code projects the states on free atoms' orbitals, made orthogonal by Löwdin's method, and our own script averages over energy, so counts and shares are approximate.", "A shell's centre is the mean energy of the middle 80% of its filled states, over all its element's atoms, and its marks are the means around their 10% and 90% points. Its count includes its share of the bonds, so a formally empty shell has one too.", "Energies are from the Fermi level, and states are counted down to −12 eV, or −17 for Sn 5s, Sn 5p and B 2p. A shell may have gaps between its marks, so its centre is a mean and needn't be a level. Weight in a distant band can pull a mark far out, and the centre too.", "Densities of states are of both spins, and are converged to about 5%, except beside narrow peaks and in dips. Those at the Fermi level are averaged over about 0.1 eV, so beside a steep edge they take in its tail.", "The rest of the states lies in shells that aren't named, such as most elements' outer s, or in no orbital, as between the atoms. Most metals' empty p shells aren't projected on, so their neighbours' counts and shares take in part of that weight.", "These states are calculated without spin–orbit coupling, which would split Ir 5d and Sn 5p."], "values": {"filled_shells": {"Ir 5d": {"electrons_per_atom": 8.0, "centre_eV": -3.54, "lower_mark_eV": -6.7, "upper_mark_eV": -1.4}, "Sn 5s": {"electrons_per_atom": 1.4, "centre_eV": -8.24, "lower_mark_eV": -10.9, "upper_mark_eV": -3.6}, "Sn 5p": {"electrons_per_atom": 2.5, "centre_eV": -4.46, "lower_mark_eV": -8.8, "upper_mark_eV": -1.6}, "B 2p": {"electrons_per_atom": 2.5, "centre_eV": -5.65, "lower_mark_eV": -9.3, "upper_mark_eV": -2.1}}, "states_at_the_fermi_level_per_eV_per_atom": 0.19, "mean_states_per_eV_per_atom_in_ranges_from_the_fermi_level": {"−1.5 to 0 eV": 0.42, "−0.3 to 0 eV": 0.2, "0 to 0.3 eV": 0.22, "0 to 1.5 eV": 0.35}, "shares_at_the_fermi_level_percent": {"Ir 5d": 49, "Sn 5p": 26, "Sn 5s": 9, "B 2p": 6, "the rest": 10}, "states_at_the_fermi_level_per_eV_per_atom_of_its_element": {"Ir 5d": 0.21, "Sn 5s": 0.043, "Sn 5p": 0.13, "B 2p": 0.074}}, "structure": {"cell": {"a": 6.645, "c": 5.611}, "sites": [["Ir", "6i", 0.2536, 0, 0.2456], ["Sn", "2c", "1/3", "2/3", 0], ["Sn", "3g", 0.597, 0, 0.5], ["B", "1a", 0, 0, 0], ["B", "1b", 0, 0, 0.5]], "relaxed_in": "r²SCAN", "starting_structure": "a measured one from the Crystallography Open Database"}, "ground_state": {"method": "r²SCAN", "program": "our DFT code", "energy_above_hull_meV_per_atom": 0, "magnetic_order": "none"}, "notes_on_the_results": {"notes": ["Within 1.5 eV of the Fermi level the density of states, per eV and atom and averaged over about 0.1 eV, is highest (0.94) at −1.30 eV. Within 1.5 eV of the Fermi level it is lowest (0.18) at −0.05 eV."]}, "run_times": {"this_property": ["Our DFT code, r²SCAN single point with density of states (13 atoms, 252 k-points, 12×12×12 k-mesh for the density of states): 27 s on 16 vCPUs (AMD EPYC)."]}}